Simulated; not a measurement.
{"formula": "CaPtSi2", "space_group": "Cmcm", "property": "optical response and colour of a metal", "method": {"name": "r²SCAN", "program": "dft", "known_error": "In our tests on 21 metals, its reflectance near 633 nm missed the measured one by 4 percentage points in the median, but by 19 to 28 in copper, TiN and AuAl₂, and in an earlier test by 38 in VN."}, "notes": ["The spectrum is that of independent particles, without local fields or spin–orbit coupling. The free electrons' damping isn't calculated, but taken as 0.1 eV. The transitions between bands are smeared by 0.1 eV, and their lifetimes, which would smooth peaks and dips, are left out.", "A reflectance is a flat surface's at normal incidence, and the colour is that of its mirror reflection in daylight. They and ε are means over polarisations. The film is free-standing and has that mean ε, and the sunlight is AM1.5G. The sphere is far smaller than the wavelength, and a value for a range is a mean over photon energy. The dip is the lowest clear local minimum from 390 to 750 nm, and its place is only rough.", "The lowest plasmon is taken as the first energy at which ε₁ rises through zero with an ε₂ under 2, or under 5 if that zero is sharp. The strongest peak of energy loss can lie far higher. Over 8 eV ε₁ often grazes zero, so the plasmon can be many eV wide, and another zero could have counted. Its energy hasn't been tested against measurement."], "values": {"unscreened_plasma_energy_of_free_electrons_eV": 5.04, "least_unscreened_plasma_energy_over_polarisations_eV": 3.53, "polarisation_of_plasmon_and_onset": "along c", "lowest_plasmon_eV": 16.69, "interband_onset_eV": null, "reflectance_percent": {"450 nm": 37, "550 nm": 36, "633 nm": 42, "650 nm": 46}, "permittivity_at_633_nm": {"ε1": -1.1, "ε2": 8.2}, "dip_in_reflectance": {"wavelength_nm": 560, "reflectance_percent": 36}, "interband_ε2": {"0.5 eV": 43, "0.75 eV": 23, "1 eV": 20, "1.25 eV": 17, "1.5 eV": 12, "2 eV": 7.8, "3 eV": 11, "5 eV": 6.8}, "plasmonic_quality_−ε1/ε2_at_633_nm": 0.14, "colour_CIELAB": {"L*": 67, "a*": 4, "b*": -1, "C*": 4}, "sunlight_absorbed_by_an_opaque_piece_percent": 44, "daylight_through_a_10_nm_film_percent": 44, "width_of_hyperbolic_range_eV": 0.0, "absorption_of_a_small_sphere_in_water_um2_per_um3": {"400 to 700 nm": 21, "700 to 1350 nm": 8.9}, "mean_interband_ε2_from_800_to_2500_nm": 21}, "structure": {"cell": {"a": 4.267, "b": 17.409, "c": 4.01}, "sites": [["Ca", "4c", 0, 0.1045, 0.25], ["Pt", "4c", 0, 0.3241, 0.25], ["Si", "4c", 0, 0.4618, 0.25], ["Si", "4c", 0, 0.7527, 0.25]], "relaxed_in": "r²SCAN", "starting_structure": "a calculated one from the Open Quantum Materials Database"}, "ground_state": {"method": "r²SCAN", "program": "dft", "energy_above_hull_meV_per_atom": 10, "magnetic_order": "none"}, "notes_on_the_results": {"notes": ["The free electrons' plasma energy is 5.04 eV (5.4 along a, 3.5 along b and 5.9 along c). The plasmon is given for light polarised along c, where the crystal conducts best. That polarisation's ε₁ first rises through zero at 2.09 eV, but with an ε₂ of 6.1 that is too damped to count as a plasmon. The lowest zero that is sharp, or has little loss, is the plasmon at 16.69 eV.", "Up to 8 eV, the mean ε₂ of the transitions between bands has a local peak of 11 at 3.2 eV. For light polarised along c, the ε₂ of the transitions between bands is already over 1 at 0.3 eV, the lowest energy that is looked at, so no onset is given. A clear window, in which it stays under 1 just above the plasmon, is looked for only where the plasmon lies under 5 eV.", "At 633 nm, depending on the polarisation, it reflects 39% along a, 45% along b and 44% along c, a contrast of 6 points.", "Between 0.5 and 5 eV, a small sphere of it in water absorbs with its most prominent peak at 1.96 eV, where its cross-section for each volume is 24 μm² per μm³ and ε is −2.2 + 6.6i for the polarisation that absorbs most. By 5 eV that cross-section has risen further, to 68. The sphere's plasmon needs ε₁ near −3.5 and a small ε₂.", "From 3.26 eV to 7.53 eV, ε₁ is negative for one polarisation and positive for another, and that is the widest of several such stretches. But to count as hyperbolic it has to be larger in size than ε₂ in both, and no such range is 0.05 eV wide. Within that stretch it comes nearest at 6.32 eV, where ε is 2.2 + 5.4i along a, −2.1 + 5.2i along b and 0.41 + 4.9i along c."]}, "run_times": {"this_property": ["r²SCAN single point with independent-particle optics (8 atoms, 432 k-points, 64 empty bands, k·p interpolation between the k-points): 12 min on 4 vCPUs (AMD EPYC)."]}}